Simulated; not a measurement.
{"formula": "Ag3Sn2Si3P6", "space_group": "I-43m", "property": "Pockels effect", "method": {"name": "r²SCAN perturbation theory for χ⁽²⁾, the Raman tensors, the Born charges and the vibrations at Γ, in a clamped cell at 0 K and at low optical frequency", "program": "The DFT code, with our own scripts for combining those by Veithen, Gonze and Ghosez's formula", "known_error": "The error of these figures isn't known, since our tests against measurement counted no such run."}, "notes": ["A direction in square brackets is a lattice vector's.", "The values leave out spin–orbit coupling."], "caution": "Some of these results are doubtful; see the notes after them.", "values": {"largest_r_pm_per_V": null, "largest_n3r_pm_per_V": null, "largest_n3r_over_the_permittivity_along_the_field_pm_per_V": null}, "structure": {"cell": {"a": 10.407}, "sites": [["Ag", "12e", 0.1966, 0, 0], ["Sn", "8c", 0.2053, 0.2053, 0.2053], ["Si", "12d", 0.25, 0.5, 0], ["P", "24g", 0.1257, 0.1257, 0.6266]], "relaxed_in": "r²SCAN", "starting_structure": "a measured one from the Crystallography Open Database"}, "ground_state": {"method": "r²SCAN", "program": "dft", "energy_above_hull_meV_per_atom": 0, "magnetic_order": "none"}, "notes_on_the_results": {"notes": ["This run failed a check, so its figures are only in these notes, as calculated, and aren't given as values. In r²SCAN the least direct gap is only 0.40 eV, under our limit of 0.7 eV, below which a response of third order depends strongly on the gap, and may not be converged.", "The electrons' response keeps r²SCAN's own gap, which is about 0.4 eV on its k-mesh, though a mesh can miss the band edges. The cell is clamped, as above its acoustic resonances, so the part that a piezoelectric strain adds is left out.", "r in pm/V, with its electrons' and its ions' parts in brackets, and x, y and z along a, b and c: r₄₁ = +1.53 (+0.89, +0.64), and symmetry gives the rest.", "The largest coefficient for any polarisation of the light and direction of the field is 1.76 pm/V, for light polarised along [111] and a field along [111]. The clamped permittivity along that field is 23.8.", "Of that coefficient, taken as positive, the electrons give +1.03 pm/V and the ions +0.73. The ions' largest parts come from the vibrations at 58 cm⁻¹ (+0.34 pm/V, with its kinetic energy 43% on Ag, 39% on Sn and 13% on P), 287 cm⁻¹ (−0.17 pm/V, with 91% on P) and 226 cm⁻¹ (+0.14 pm/V, with 65% on P and 29% on Si).", "The electrons' refractive index n at low frequency is 4.531. A field E changes the refractive index n by −n³rE/2.", "The product n³r reaches 164 pm/V, for about the same light and field as r.", "The ratio of n³r to the clamped permittivity along the field reaches 6.89 pm/V, for about the same light and field as r.", "The remaining notes are on the crystal's structure and ground state.", "In r²SCAN, a gap as narrow as this crystal's is often half the real one, or less."]}, "run_times": {"this_property": ["r²SCAN DFPT Raman tensors and χ⁽²⁾ with their ground state (28 atoms, 3×3×3 k-mesh, 5×5×5 k-mesh for the density and further k-points of its own for the field's response): 40 min on 16 vCPUs (AMD EPYC).", "r²SCAN DFPT Γ-point phonons, permittivity and Born charges with their ground state (28 atoms, 4×4×4 k-mesh, further k-points of its own for the field's response): 6.2 min on 16 vCPUs (AMD EPYC).", "Together these used 12 vCPU-hours."]}}